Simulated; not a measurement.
{"material": "amorphous In₆₉Ga₂₁Al₁₀ oxide", "nominal_atomic_percent": {"Al": 4.0, "Ga": 8.4, "In": 27.6, "O": 60.0}, "how_its_cells_were_made": "The learned potential PET-MAD-S 1.6 cooled 6 melts of about 100 atoms (starting temperature 3300 to 4000 K) at 74 to 87 K/ps, with its pressure corrected to DFT's, to 45% of their starting temperature, and then to 300 K in a few ps. VASP, in r²SCAN+rVV10 without spin, then relaxed each glass's atoms and volume at 0 K. Springs kept the hot anions from pairing. So fast a quench leaves more disorder than a real glass has, and the composition may really crystallise or unmix.", "cell": "Number 1 of 6. One cell's values scatter about the glass's.", "atoms_in_the_cell": {"Al": 4, "Ga": 8, "In": 28, "O": 60}, "structure": {"method": "A learned potential's quench, last relaxed in r²SCAN+rVV10 by our DFT code.", "cubic_cell_side_angstrom": 10.941, "positions_angstrom": {"Al": [[6.79, 3.61, 6.54], [7.0, 5.37, 9.46], [0.22, 7.95, 3.33], [4.62, 0.26, 2.35]], "Ga": [[4.74, 8.71, 10.82], [10.74, 5.11, 3.02], [10.74, 8.6, 7.5], [3.99, 4.44, 9.94], [4.35, 9.73, 8.07], [6.75, 1.85, 2.96], [0.98, 5.64, 5.9], [0.48, 10.4, 4.81]], "In": [[2.31, 6.66, 0.83], [6.11, 2.15, 8.98], [2.13, 7.16, 8.68], [10.01, 0.34, 2.02], [6.1, 0.64, 5.66], [8.57, 9.28, 4.8], [5.46, 8.11, 3.07], [7.99, 5.88, 4.37], [10.83, 8.89, 10.74], [8.68, 3.68, 1.45], [4.59, 6.22, 6.99], [2.07, 10.04, 2.19], [7.79, 7.67, 7.71], [8.99, 2.48, 4.96], [10.01, 5.67, 10.35], [3.35, 9.13, 5.31], [1.05, 2.41, 4.76], [9.01, 0.45, 7.72], [7.11, 10.48, 0.01], [10.82, 2.21, 10.14], [3.16, 0.91, 10.64], [4.35, 3.1, 5.12], [9.51, 4.3, 7.52], [1.78, 0.91, 7.46], [8.24, 8.0, 1.73], [2.37, 3.15, 1.74], [5.39, 5.01, 1.72], [3.21, 5.94, 3.96]], "O": [[0.48, 6.82, 7.21], [8.53, 1.28, 3.26], [4.5, 7.38, 4.89], [7.26, 9.12, 3.25], [5.46, 4.68, 5.89], [1.9, 10.42, 6.06], [1.62, 8.91, 4.03], [6.13, 6.72, 8.41], [1.77, 2.41, 10.8], [2.66, 2.25, 6.01], [10.63, 4.0, 9.17], [1.18, 3.78, 3.27], [5.12, 1.24, 3.85], [0.74, 10.64, 0.65], [10.63, 4.74, 1.24], [4.0, 4.09, 3.25], [3.52, 8.15, 7.42], [0.89, 6.67, 10.26], [2.78, 5.37, 5.87], [10.16, 9.52, 3.34], [1.0, 8.06, 1.69], [6.89, 2.64, 4.86], [9.53, 1.94, 0.73], [9.1, 9.2, 8.25], [3.26, 1.3, 1.87], [3.97, 6.79, 2.19], [10.92, 0.96, 8.49], [4.42, 2.59, 10.03], [0.01, 4.09, 5.9], [7.59, 0.8, 9.34], [3.15, 4.73, 0.66], [5.58, 9.66, 9.44], [8.13, 4.71, 6.02], [8.1, 4.85, 10.81], [5.55, 5.22, 10.58], [7.92, 10.8, 6.03], [3.26, 0.17, 8.7], [9.29, 7.51, 0.05], [6.7, 3.4, 2.01], [8.92, 9.94, 0.79], [3.41, 7.66, 10.33], [6.16, 0.63, 1.54], [6.24, 8.54, 0.9], [0.91, 9.01, 8.87], [0.96, 6.32, 4.03], [6.75, 4.0, 8.35], [4.93, 10.09, 6.37], [7.84, 7.54, 5.67], [3.33, 5.35, 8.52], [3.84, 10.13, 0.77], [6.76, 6.35, 2.73], [9.2, 4.17, 3.54], [0.93, 0.66, 3.35], [8.49, 2.44, 7.07], [8.68, 5.99, 8.59], [9.62, 6.91, 3.17], [4.09, 9.77, 3.3], [10.41, 9.17, 5.83], [10.57, 1.13, 5.6], [5.53, 2.18, 6.95]]}}, "density": {"method": "The volume that VASP's r²SCAN+rVV10 gave after the learned potential's quench.", "known_error": "It was 4% from the measured density (root mean square) in 45 oxide glasses and dense films.", "g_per_cm3": 6.14}, "thermal_conductivity": {"method": "Calculated by the harmonic theory of Allen and Feldman, in r²SCAN+rVV10 without spin, by our plane-wave PAW DFT code. That relaxed the cell's atoms again at its volume, to 0.003 eV/Å, and found its force constants by perturbation theory, at 500 eV and Γ. They were interpolated to 4×4×4 wavevectors, with the long-ranged forces of the Born charges. A mode's diffusivity sums its couplings to the others by the heat flux, and we gave that sum's delta function a Gaussian's standard deviation of 1 meV, which is four spacings of the lower half of the modes. The modes have Bose–Einstein statistics, and the structure is frozen at every temperature. Anharmonicity, the long free paths of sound waves, any electrons' heat and a film's interfaces are left out.", "known_error": "It usually reads low, and it failed its check on films. For about 55 bulk oxide glasses at room temperature, it gave a median 0.8 of the measured value, and 0.65 to 1.1 for eight in ten. About a quarter of those were measured as diffusivities, which we multiplied by our own heat capacities. For 19 oxide and nitride films the median was 0.8 too, but that range was 0.5 to 1.6, and it predicted the changes between one laboratory's films no better than assuming none. In–Zn and In–Ga–Zn oxides read 0.45 to 0.75, and no oxide of Hf or Zr could be checked. Other temperatures are nearly unchecked, and the cold values can be much lower still, as Si₃N₄'s was at 100 K.", "at_300_k_w_per_m_k": 0.731, "along_x_y_and_z_at_300_k_w_per_m_k": [0.74, 0.722, 0.733], "by_temperature_w_per_m_k": {"100 K": 0.429, "150 K": 0.552, "200 K": 0.634, "250 K": 0.692, "300 K": 0.731, "400 K": 0.78, "500 K": 0.807, "600 K": 0.823}}, "dielectric_response": {"method": "Perturbation theory in r²SCAN+rVV10 by our DFT code, on a shifted 2×2×2 mesh, with the ions' part from the harmonic modes at Γ. One soft mode can dominate that part in a cell.", "known_error": "These weren't themselves checked against measurements. In 356 oxide cells both constants were a median 2% above those of a method in VASP, whose static constant erred by about 25% against measured oxides. That one was 1.6 to 1.8 times too high for five of nine films with much La or Zr, and only 0.4 to 0.6 of the four highest measured constants, those of Nb₂O₅, SrTa₂O₆, LaLuO₃ and a bismuth borate.", "electronic_dielectric_constant": 4.11, "static_dielectric_constant": 17.4, "mean_born_charges_e": {"Al": 2.91, "Ga": 2.89, "In": 3.21, "O": -2.08}}, "run_times": ["r²SCAN+rVV10 relaxation, perturbation theory with a field and Allen–Feldman sums in our DFT code (100 atoms): 624 s on 16 vCPUs (AMD EPYC)."]}